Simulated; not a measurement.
{"formula": "C22H24N4O10", "space_group": "P-1", "property": "Bader charges", "method": {"name": "r²SCAN+rVV10, with Bader's analysis of the density", "program": "our DFT code", "known_error": "In our tests on over 100 crystals, our DFT code's and VASP's mean charges of an element differed by 0.01 e in the median, and by about 0.3 e at most, in perchlorates, where our DFT code's match a calculation with all the electrons."}, "notes": ["Sites are numbered by element in the order of the structure's list, and are given only where an element's atoms differ by 0.05 e or more.", "A Bader charge is not an oxidation state: in a salt it's usually smaller, and in an alloy it also counts how the atoms share the space.", "Our own script averages the atoms' charges, and gives any maximum of the density on a bond between two like atoms of a non-metal or metalloid to those atoms.", "The remaining notes are on the crystal's structure and ground state.", "In a crystal of molecules, the gap in r²SCAN+rVV10 was typically 35 to 45% narrower than by G₀W₀ in our tests."], "values": {"mean_charges_e": {"C": 0.53, "H": 0.18, "O": -1.24, "N": -0.9}, "charges_of_unlike_sites_e": {"C1": 0.32, "C2": 1.49, "C3": 0.39, "C4": 0.34, "C5": 1.68, "C6": 1.68, "C7": -0.02, "C8": -0.02, "C9": -0.01, "C10": 0.0, "C11": 0.0, "H1": 0.04, "H2": 0.1, "H3": 0.05, "H4": 0.66, "H5": 0.1, "H6": 0.13, "H7": 0.11, "H8": 0.11, "H9": 0.66, "H10": 0.05, "H11": 0.06, "H12": 0.08, "N1": -0.49, "N2": -1.31}, "mean_basin_volumes_Å3": {"C": 8.4, "H": 5.4, "O": 17.5, "N": 12.5}}, "structure": {"cell": {"a": 6.343, "b": 6.691, "c": 13.112, "alpha": 83.9, "beta": 87.13, "gamma": 81.35}, "sites": [["C", "2i", -0.0125, 0.1522, 0.1672], ["C", "2i", 0.0359, 0.2585, 0.9864], ["C", "2i", 0.2454, 0.8662, 0.4601], ["C", "2i", 0.3236, 0.7136, 0.9397], ["C", "2i", 0.3357, 0.2829, 0.7442], ["C", "2i", 0.3118, 0.3533, 0.3621], ["C", "2i", 0.3298, 0.3096, 0.5538], ["C", "2i", 0.3426, 0.8338, 0.3644], ["C", "2i", 0.3583, 0.804, 0.5496], ["C", "2i", 0.4296, 0.2833, 0.4579], ["C", "2i", 0.4439, 0.2524, 0.6428], ["H", "2i", 0.0472, 1.0033, 0.8147], ["H", "2i", 0.044, 0.6772, 0.0846], ["H", "2i", 0.0918, 0.7548, 0.7747], ["H", "2i", 0.0294, 0.4845, 0.3205], ["H", "2i", 0.1589, 0.1536, 0.1665], ["H", "2i", 0.1645, 0.3768, 0.5584], ["H", "2i", 0.2513, 0.8787, 0.2961], ["H", "2i", 0.2811, 0.8247, 0.6239], ["H", "2i", 0.3557, 0.2179, 0.8903], ["H", "2i", 0.3612, 0.6537, 0.0181], ["H", "2i", 0.3849, 0.6011, 0.8871], ["H", "2i", 0.4, 0.8484, 0.9192], ["O", "2i", 0.1061, 0.4155, 0.3818], ["O", "2i", 0.1516, 0.3717, 0.7542], ["O", "2i", 0.2339, 0.2127, 0.988], ["O", "2i", 0.395, 0.355, 0.2765], ["O", "2i", 0.449, 0.2031, 0.8228], ["N", "2i", 0.0332, 0.9653, 0.4586], ["N", "2i", 0.0938, 0.7642, 0.9322]], "relaxed_in": "r²SCAN+rVV10", "starting_structure": "a measured one from the Crystallography Open Database"}, "ground_state": {"method": "r²SCAN+rVV10", "program": "our DFT code", "energy_above_hull_meV_per_atom": 209, "magnetic_order": "none"}, "notes_on_the_results": {"notes": ["The remaining notes are on the crystal's structure and ground state.", "Its volume ends 10% smaller and its cell's b ends 7% shorter than in the measured structure from which it began. The calculation leaves out thermal and zero-point expansion."]}, "run_times": {"this_property": ["Our DFT code, r²SCAN+rVV10 single point with Bader charges (60 atoms, 96 k-points): 49 s on 16 vCPUs (Intel Xeon)."]}}